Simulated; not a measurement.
{"formula": "TaMnRuGe", "space_group": "F-43m", "property": "infrared spectrum", "method": {"name": "r²SCAN, from the harmonic vibrations at Γ and the Born charges", "program": "dft", "known_error": "In our tests of r²SCAN on 200 measured infrared and Raman lines of 41 crystals, half of the frequencies were within 1.6% and nine in ten within 7%, soft ones worst, but no intensity was compared with a measurement."}, "notes": ["By symmetry, the optical modes are 3T2, seen in both Raman and infrared spectra.", "Only a few kinds of bond are examined in naming a mode's motion, so it may also stretch others.", "The lines are at their harmonic, transverse frequencies. Stability away from Γ wasn't calculated. Intensities are areas, averaged over directions and for a mole of the formula as it's written. A relative one has the largest as 100. Only the main shares of the kinetic energy are given.", "The remaining notes are on the crystal's structure and ground state.", "In an intermetallic compound, boride, carbide or silicide of a transition metal, the gap in r²SCAN can be too wide as well as too narrow."], "caution": "Some of these results are doubtful; see the notes after them.", "structure": {"cell": {"a": 6.038}, "sites": [["Ta", "4a", 0, 0, 0], ["Mn", "4c", 0.25, 0.25, 0.25], ["Ru", "4d", 0.75, 0.75, 0.75], ["Ge", "4b", 0.5, 0.5, 0.5]], "relaxed_in": "r²SCAN", "starting_structure": "a calculated one from the Open Quantum Materials Database"}, "values": {"infrared_active_lines": 3, "strongest_line_cm-1": null}, "ground_state": {"method": "r²SCAN", "program": "dft", "energy_above_hull_meV_per_atom": 96, "magnetic_order": "none"}, "notes_on_the_results": {"notes": ["In r²SCAN the gap is only 0.05 eV, under our limit of 0.1 eV, below which the response to a field may not be converged. So the spectrum's numbers are only as calculated, and none but the number of lines counts as a value.", "The Born charges, as means over directions and each element's atoms, are 7.57 for Ta, −6.05 for Mn, −6.12 for Ru and 4.61 for Ge. A flat surface's strongest phonon polariton, at which the permittivity is −1, lies at 314 cm⁻¹.", "The highest longitudinal wave lies at 317 cm⁻¹.", "Spin–orbit coupling closes the gap in r²SCAN, so these values, which leave it out, may be far off."]}, "run_times": {"this_property": ["r²SCAN DFPT Γ-point phonons, permittivity and Born charges with their ground state (4 atoms, 9×9×9 k-mesh, 12×12×12 k-mesh for the density and further k-points of its own for the field's response): 39 s on 4 vCPUs (AMD EPYC)."]}}